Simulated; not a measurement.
{"title": "Selective deposition: a molecule's loss from a full layer of ethanedithiol [1,2-ethanedithiol] on bare Cu(111), by heat", "notation": "A star marks what is bound to the surface. Where an atom or a bond is called the face's, it may be the layer's.", "scope": "Only a few sorts of loss were searched, and “the by-product” is whatever leaves the layer. The molecule's going back as it came isn't among them. What a scission leaves on the metal wasn't followed further. No other isomer of what leaves was searched.", "series": [{"series": "Selective deposition: a molecule's loss from a layer of ethanedithiol [1,2-ethanedithiol] on each surface, by heat", "what_changes": "the surface"}, {"series": "Selective deposition: a molecule's loss from a layer of each inhibitor on bare Cu(111), by heat", "what_changes": "the inhibitor"}], "method": {"slab": "The slab was cut from the bulk crystal, with 4 atomic layers. The lowest 2 are held at the bulk's places. Its pattern was then repeated in a wider cell. It carries a layer of C₂H₅S₂ from ethanedithiol, held by S–Cu bonds (ethanedithiol → C₂H₅S₂* + ½ H₂), with 9 in the cell, or 6.1 per nm². Learned potentials proposed that packing, and it's full by our own criterion. For each sort of loss up to three molecules were tried, from the half that the potential finds better held (or the nearest pairs, for a disulfide), and the easiest is given. A weaker one may go sooner, and the last ones later. For this record DFT relaxed all but the 54 held atoms of the slab's 189 (Cu₁₀₈C₁₈H₄₅S₁₈), in a periodic cell of 13.08 by 13.08 Å at 120° (1.48 nm²) that is 27.5 Å high.", "dft": "Plane-wave PAW DFT, with a cutoff of 510 eV (around which the plane waves fade out), a 2×2 mesh of k-points shifted from Γ by 0.5 and 0.5 of a step, Gaussian smearing of 0.2 eV and a dipole correction. Each gas is one molecule in a box, at the same cutoff. Structures were converged on r²SCAN+rVV10's own forces, to 0.03 eV/Å unless a doubt says otherwise, by our optimiser, in which a learned potential only chooses the next point. Each energy is then a single point with a search for lower electronic states, magnetic ones included. The values in optB88-vdW, rev-vdW-DF2 and RPBE are such single points on r²SCAN+rVV10's structures, and not those methods' own minima or saddles. RPBE has no dispersion term, so can put a state that dispersion binds, as it does a large adsorbed molecule, far too high.", "search_for_reactions": "The sorts of reaction were chosen by rule, from the molecule's groups and the face's sites. Each was searched with the potential PET-MAD (PET-MAD-S 1.6, learned from r²SCAN without spin), with D3(BJ) added, from many conformers at a few sites of each kind, by climbing from half-made bonds and by driving them. DFT followed the likeliest paths of the likeliest sorts, going by their tops and by how firmly their products are held. A product is its own path's, and a lower one may lie at another site. A saddle has a negative curvature in DFT, and was followed down on both sides. No barrier was searched for between the layer and a path's own start. A lower path, or another reaction altogether, may exist.", "warnings": "The optimiser's points go through the program's interface for dynamics, which can warn of a trajectory's energy whenever the search jumps to an unrelated structure. A real change of electronic state at a given structure shows against its single point, and is then listed as a doubt.", "states": "All of these are r²SCAN+rVV10's, unless a key names another method. An atom's number is its place in the cell, and a bonded neighbour is any atom within about 1.3 times the sum of the covalent radii, which at a saddle can be a mere contact. Energies count from the surface before the step, with any arriving gas far away. An imaginary wavenumber is from DFT's curvature along a direction that the optimiser's model gave, so its size is a lower limit. Atoms' moments are Hirshfeld's. Where a molecule has no bound empty level, its LUMO is a state of its box. The dipole is the whole cell's, and is positive where its positive end is on top. Positions are those of the molecule and the atoms that hold it, with the vacuum along +z."}, "known_errors": ["This method's transition states missed our check against measurements: r²SCAN+rVV10 put 18 of 19, mostly of small molecules on silicon and metals, lower against the gas than experiments do, and was off by 0.38 eV on average (76% of their mean size, or 3.7 decades in a rate at 250 °C), and rev-vdW-DF2 by 0.30 eV (59%). A second check judged r²SCAN+rVV10's mean errors by pass marks that we fixed beforehand. Its measurements are mostly of small molecules, and its desorptions mostly of weakly bound ones, near 200 K. The 55 free-energy barriers to desorption from metals were 22% off, mostly too high, which passes, but is no better than guessing one value for all (rev-vdW-DF2 was 30% off, mostly too low, and misses). Without Au and Ag r²SCAN+rVV10's error is 32%, which would miss. The 31 on bare oxides and graphite were 18% off, which passes (rev-vdW-DF2 was 29% off, and misses). The 20 prefactors of desorption were 1.5 decades off, mostly too high, which only just passes, but is no better than guessing one value for all. The 16 free-energy barriers to a first reaction on metals were 26% off, mostly too low, which misses (rev-vdW-DF2 was 26% off, mostly too low, and misses). The 14 free-energy barriers to a layer's decomposition on metals were 51% off, mostly too high, which misses, and is no better than guessing one value for all (rev-vdW-DF2 was 50% off, and misses). The worst was four times too high, in a perfect layer that left its fragments no free site, and 3 more layers gave no value. The 10 chances that a precursor reacts at a collision were 4.2 decades off, too high in 8, which misses, and is no better than guessing one value for all (rev-vdW-DF2 was 4.0 decades off, too high in 8, and misses). About half of those references are our estimates from the dose that saturates a face, whereas the calculation is for its best site. The 12 chances that H₂ or CH₄ reacts at a collision with a metal were 1.6 decades off, too high in 12, which passes (rev-vdW-DF2 was 1.0 decades off, too high in 10, and passes). The 43 full layers' densities were 27% off, which misses. On metals the outcome was right for 42 of 43 molecules that react on heating, and 18 of 27 that leave whole, which misses. Another 5 of its slowest cases hadn't ended. No rate was checked for a precursor of Mo, Ru or Hf, on a native oxide, or for any precursor on a layer.", "Outside the rates, energies are electronic ones, extrapolated to no smearing, with no zero-point, thermal or entropy terms and no spin–orbit coupling. They hold for this slab and coverage, and the slab's size wasn't varied for this case.", "The layer is one small, perfect patch, and its neighbours' rearranging adds noise to every energy. A molecule beside a gap, a step or an earlier loss may go much sooner. One that has made further bonds to the face or to its neighbours, which this layer leaves out, may go much later.", "These are calculated steps on ideal slabs, and no forecast of whether or where a film grows, even where the methods agree. A rule that we built on such steps called 22 of 50 published cases of selective deposition rightly (44%), where always saying “no selectivity” gets 25."], "doubts": ["Some of these results are doubtful; see the notes after them."], "reactions": [{"sort": "loss of an alkene", "equation": "C₂H₅S₂* → C₂H₄S + SH*", "reacting_bonds": {"where_the_path's_search_began": "with a hydrogen going to an S atom bonded to one C and three Cu, for the third molecule that was tried", "bonds_to_form": ["H124–S121"], "bonds_to_break": ["S121–C120", "C119–H124"]}, "outcome": "One saddle was found on the path.", "doubts": ["Some of these results are doubtful; see the notes after them."], "values": [{"quantity": "energy of the highest saddle, from the surface before it", "eV": {"r²SCAN+rVV10": 1.8, "optB88-vdW": 1.85, "rev-vdW-DF2": 1.85, "RPBE": 2.04}, "agreement": "The slab's 3 methods with dispersion agree on the sign, and span 0.05 eV, or 3% of r²SCAN+rVV10's value. RPBE, without dispersion, has the same sign as r²SCAN+rVV10."}, {"quantity": "reaction energy with all the products on the surface, from the surface before it", "eV": {"r²SCAN+rVV10": 1.04, "optB88-vdW": 0.93, "rev-vdW-DF2": 0.97, "RPBE": 0.95}, "agreement": "The slab's 3 methods with dispersion agree on the sign, and span 0.11 eV, or 11% of r²SCAN+rVV10's value. RPBE, without dispersion, has the same sign as r²SCAN+rVV10."}, {"quantity": "reaction energy with the by-product in the gas, from the surface before it", "eV": {"r²SCAN+rVV10": 1.53, "optB88-vdW": 1.52, "rev-vdW-DF2": 1.4, "RPBE": 0.23}, "agreement": "The slab's 3 methods with dispersion agree on the sign, and span 0.13 eV, or 8% of r²SCAN+rVV10's value. RPBE, without dispersion, has the same sign as r²SCAN+rVV10."}, {"quantity": "desorption energy of the by-product, which includes the surface's relaxation afterwards, with no barrier searched for", "eV": {"r²SCAN+rVV10": 0.49, "optB88-vdW": 0.59, "rev-vdW-DF2": 0.43, "RPBE": -0.72}, "agreement": "The slab's 3 methods with dispersion agree on the sign, and span 0.16 eV, or 33% of r²SCAN+rVV10's value. RPBE, without dispersion, has the opposite sign to r²SCAN+rVV10."}], "states": [{"state": "the path's start", "is": "a minimum", "energy_eV": 0.03, "lengths_Å": {"H124–S121": 2.92, "S121–C120": 1.86, "C119–H124": 1.09}}, {"state": "the saddle", "is": "a saddle", "energy_eV": 1.8, "lengths_Å": {"H124–S121": 1.82, "S121–C120": 3.65, "C119–H124": 1.22}, "angles_deg": {"C120–S121–H124": 22, "C119–H124–S121": 168}, "imaginary_wavenumber_per_cm": 136, "bonded_neighbours_Å": {"C119": "H123 1.09, H124 1.22, C120 1.40, S118 1.79", "C120": "H126 1.08, H125 1.09, C119 1.40", "S121": "Cu93 2.22, Cu98 2.23, Cu94 2.25", "H124": "C119 1.22"}, "bader_charges_e": {"C119": -0.16, "C120": -0.07, "S121": -0.7, "H124": 0.16}, "moments_muB": {"cell": 0.75, "C119": 0.04, "C120": 0.53, "S121": -0.02, "H124": 0.04}, "work_function_eV": 4.75, "dipole_e_Å": 0.16}, {"state": "the path's end", "is": "a minimum", "energy_eV": 1.04, "lengths_Å": {"H124–S121": 1.36, "S121–C120": 3.65, "C119–H124": 2.9}, "bonded_neighbours_Å": {"C119": "H123 1.09, C120 1.33, S118 1.74", "C120": "H126 1.08, H125 1.09, C119 1.33", "S121": "H124 1.36, Cu98 2.29, Cu93 2.29, Cu94 2.57", "H124": "S121 1.36"}, "bader_charges_e": {"C119": -0.2, "C120": -0.04, "S121": -0.42, "H124": 0.01}, "work_function_eV": 4.57, "dipole_e_Å": 0.3}, {"state": "the surface after the step", "is": "a minimum", "lengths_Å": {"H124–S121": 1.36}, "bonded_neighbours_Å": {"S121": "H124 1.36, Cu93 2.30, Cu98 2.32, Cu94 2.55", "H124": "S121 1.36"}, "bader_charges_e": {"S121": -0.41, "H124": -0.01}, "work_function_eV": 4.57, "dipole_e_Å": 0.3}, {"state": "the leaving gas", "is": "a molecule of C₂H₄S", "bonded_neighbours_Å": {"C119": "H123 1.08, C120 1.33, S118 1.75", "C120": "H125 1.08, H126 1.08, C119 1.33"}, "bader_charges_e": {"C119": -0.19, "C120": 0.01}, "homo_lumo_gap_eV": {"r²SCAN+rVV10": 4.81}}], "positions_Å": {"the saddle": "Cu93 7.23 2.54 12.16; Cu94 9.48 3.76 12.19; Cu98 9.47 1.21 12.12; S118 8.67 2.89 17.89; C119 8.45 3.92 16.44; C120 9.24 5.08 16.28; S121 8.70 2.43 13.82; H122 10.01 2.83 17.83; H123 7.38 4.03 16.26; H124 8.68 3.25 15.45; H125 9.07 5.70 15.40; H126 10.12 5.24 16.87", "the surface after the step": "Cu93 7.26 2.56 12.17; Cu94 9.48 3.75 12.08; Cu98 9.45 1.27 12.18; S121 8.60 2.37 14.04; H124 9.30 3.51 14.26"}, "notes_on_the_results": {"doubts": ["The single point of the saddle, whose energy is the one used, lies 0.19 eV below the run that made its structure, so the two are probably in different electronic states."]}}, {"sort": "S–C scission", "equation": "C₂H₅S₂* → C₂H₅S* + S*", "reacting_bonds": {"where_the_path's_search_began": "with the C brought to a Cu atom bonded to nine Cu and one S, for the second molecule that was tried", "bonds_to_break": ["S175–C174"], "pairs_that_the_search_drew_together": ["C174–Cu85"]}, "outcome": "One saddle was found on the path.", "values": [{"quantity": "energy of the highest saddle, from the surface before it", "eV": {"r²SCAN+rVV10": 1.26, "optB88-vdW": 0.99, "rev-vdW-DF2": 1.08, "RPBE": 1.01}, "agreement": "The slab's 3 methods with dispersion agree on the sign, and span 0.27 eV, or 21% of r²SCAN+rVV10's value. RPBE, without dispersion, has the same sign as r²SCAN+rVV10."}, {"quantity": "reaction energy with all the products on the surface, from the surface before it", "eV": {"r²SCAN+rVV10": 0.8, "optB88-vdW": 0.57, "rev-vdW-DF2": 0.68, "RPBE": 0.63}, "agreement": "The slab's 3 methods with dispersion agree on the sign, and span 0.23 eV, or 29% of r²SCAN+rVV10's value. RPBE, without dispersion, has the same sign as r²SCAN+rVV10."}], "states": [{"state": "the saddle", "is": "a saddle", "energy_eV": 1.26, "lengths_Å": {"S175–C174": 2.34, "C174–Cu85": 2.28}, "imaginary_wavenumber_per_cm": 240, "bonded_neighbours_Å": {"Cu85": "S175 2.15, S166 2.17, C174 2.28, Cu105 2.51, Cu104 2.65, Cu107 2.75", "C174": "H179 1.09, H180 1.10, C173 1.49, Cu85 2.28", "S175": "Cu85 2.15, Cu104 2.27, Cu105 2.32, Cu101 2.42"}, "bader_charges_e": {"Cu85": 0.47, "C174": -0.13, "S175": -0.58}, "work_function_eV": 4.45, "dipole_e_Å": 0.39, "other_bonds_since_the_reactants": "Cu57–Cu85, Cu58–Cu85, Cu77–Cu85, Cu84–Cu85, Cu85–Cu87 and Cu85–Cu88 parted"}, {"state": "the path's end", "is": "a minimum", "energy_eV": 0.8, "lengths_Å": {"S175–C174": 3.1, "C174–Cu85": 2.0}, "bonded_neighbours_Å": {"Cu85": "C174 2.00, S175 2.18, S166 2.20, Cu105 2.58, Cu104 2.81", "C174": "H180 1.09, H179 1.10, C173 1.50, Cu85 2.00", "S175": "Cu85 2.18, Cu104 2.21, Cu101 2.25, Cu105 2.32"}, "bader_charges_e": {"Cu85": 0.51, "C174": -0.18, "S175": -0.7}, "work_function_eV": 4.72, "dipole_e_Å": 0.17, "other_bonds_since_the_reactants": "Cu85–S175 formed, and Cu57–Cu85, Cu58–Cu85, Cu77–Cu85, Cu84–Cu85, Cu85–Cu87, Cu85–Cu88 and Cu85–Cu107 parted"}]}], "other_sorts_that_were_searched": [{"sort": "joining as a disulfide", "equation": "2 C₂H₅S₂* → (C₂H₅S₂)₂", "outcome": "The potential ranked it behind those above, so DFT didn't follow it."}], "rates": {"about": "Rates are by transition-state theory, from each named method's energies on r²SCAN+rVV10's structures, with a value for each temperature. The spread is the range of the methods' logarithms. rev-vdW-DF2 and optB88-vdW are close kin, so their agreement shows little. Gases are ideal, with their translation, rigid rotation, symmetry number and spin. Calculated vibrations are r²SCAN+rVV10's harmonic ones, of the whole molecule and of the surface's light atoms that it engages. A small imaginary one counts as real, and any under 50 cm⁻¹ is raised to that. Estimated vibrations come from a rule of ours, which turns a gas's rigid motions into soft vibrations and is fitted to calculated ones, so their prefactors are only typical ones. On 919 calculated states, most of them outside that fit, it misses the free energy's thermal part by 12% on average (about 13-fold in a rate at 280 °C), and by far more with bulky ligands, so it's shifted to match a like calculated state where there is one. Every site is taken to cover 0.2 nm², to match the calculated one, to ignore its neighbours and to trap each molecule that strikes it while it's empty. Desorption follows from that by detailed balance. “At once” marks a constant over kT/h, about 10¹³ s⁻¹, where this theory fails and no spread is given. A reaction's rate is how fast an unreacted site is converted for good, if that were its only reaction. A product can fall back until its by-product leaves, or until a further step uses it up, which is assumed to take a second. Only the time that a site spends unreacted is counted, so a rate can exceed that step's. A layer's group that leaves as a molecule counts as lost only once it's in the gas. Tunnelling, other conformers and a weakly bound molecule's free gliding are left out, so the spread isn't the whole error. These are single steps on an ideal face, and not rates of growth.", "celsius": [150, 250, 350, 450], "reactions": [{"equation": "C₂H₅S₂* → C₂H₄S + SH*", "vibrations": "estimated", "over_its_transition_state": {"log10_prefactor_per_second_at_250_C": 13.3, "arrhenius_activation_energy_eV_at_250_C": {"r²SCAN+rVV10": 1.72, "rev-vdW-DF2": 1.77, "optB88-vdW": 1.77}, "log10_rate_constant_per_second": {"r²SCAN+rVV10": [-7.2, -3.3, -0.6, 1.3], "rev-vdW-DF2": [-7.8, -3.8, -1.1, 0.9], "optB88-vdW": [-7.8, -3.8, -1.1, 0.9], "spread": [0.6, 0.5, 0.5, 0.4]}}, "log10_reverse_rate_constant_per_second": {"r²SCAN+rVV10": [4.5, 6.2, 7.4, 8.2], "rev-vdW-DF2": [3.1, 5.1, 6.4, 7.4], "optB88-vdW": [2.6, 4.7, 6.1, 7.1], "spread": [1.9, 1.5, 1.3, 1.1]}, "desorption_of_its_by_product": {"log10_prefactor_per_second_at_250_C": 17.1, "arrhenius_activation_energy_eV_at_250_C": {"r²SCAN+rVV10": 0.44, "optB88-vdW": 0.54}, "log10_rate_constant_per_second": {"r²SCAN+rVV10": [11.8, 12.8, "at once", "at once"], "rev-vdW-DF2": [12.6, "at once", "at once", "at once"], "optB88-vdW": [10.6, 11.9, 12.7, "at once"], "spread": [2.0, null, null, null]}}, "log10_rate_per_site_per_second_if_it_were_the_only_reaction": {"r²SCAN+rVV10": [-7.2, -3.3, -0.6, 1.3], "rev-vdW-DF2": [-7.8, -3.8, -1.1, 0.9], "optB88-vdW": [-7.8, -3.8, -1.1, 0.9], "spread": [0.6, 0.5, 0.5, 0.4]}}, {"equation": "C₂H₅S₂* → C₂H₅S* + S*", "note": "By r²SCAN+rVV10 at 150 °C its product mostly falls back, so its rate rests on the assumed further step, and would be higher if that is quicker, as when its parts move apart on the metal or one of them desorbs.", "vibrations": "calculated and estimated", "over_its_transition_state": {"log10_prefactor_per_second_at_250_C": 13.3, "log10_rate_constant_per_second": {"r²SCAN+rVV10": [-1.4, 1.4, 3.3, 4.7], "rev-vdW-DF2": [0.7, 3.1, 4.7, 5.9], "optB88-vdW": [1.8, 4.0, 5.5, 6.6], "spread": [3.2, 2.6, 2.2, 1.9]}}, "log10_rate_per_site_per_second_if_it_were_the_only_reaction": {"r²SCAN+rVV10": [-8.9, -7.2, -6.1, -5.3], "rev-vdW-DF2": [-7.4, -6.0, -5.1, -4.4], "optB88-vdW": [-6.1, -5.0, -4.2, -3.7], "spread": [2.8, 2.2, 1.9, 1.6]}}]}, "notes_on_the_results": {"doubts": ["The layer is crowded, in that its weakest molecule gains 0.3 eV less than a lone one in r²SCAN+rVV10. Any one molecule's loss can relieve that, so a fast loss may only thin the layer.", "In C₂H₅S₂* → C₂H₅S* + S* nothing was followed to the gas. Its products lie where the path ended, which may be far above their lowest places. So the molecule may decompose nearly as fast as it crosses that top.", "At the top of C₂H₅S₂* → C₂H₅S* + S* one of the face's Cu atoms is pulled 1.6 Å out of it. The top's energy includes that, so it isn't the reaction's on a flat face."]}, "run_times": ["r²SCAN+rVV10 relaxation, with the learned potential PET-MAD choosing the steps, 2 runs (182 to 189 atoms): 696 to 725 s each on 16 vCPUs (Intel Xeon).", "r²SCAN+rVV10 single point, with a search for lower electronic states, 8 runs (182 to 189 atoms): 1,162 to 2,956 s each on 16 vCPUs (AMD EPYC, Intel Xeon).", "search for the step's paths with the learned potential PET-MAD and D3(BJ), 3 runs (189 atoms): 1,714 to 3,039 s each on 32 vCPUs (AMD EPYC, Intel Xeon).", "r²SCAN+rVV10 search for saddles and their ends in the DFT code, with the learned potential PET-MAD choosing the steps, 2 runs (189 atoms): 4,607 to 5,156 s each on 16 vCPUs (AMD EPYC).", "rev-vdW-DF2 single point, with a search for lower electronic states (189 atoms): 677 s on 16 vCPUs (AMD EPYC).", "optB88-vdW single point, with a search for lower electronic states (189 atoms): 873 s on 16 vCPUs (AMD EPYC).", "RPBE single point, with a search for lower electronic states (189 atoms): 1,034 s on 16 vCPUs (AMD EPYC).", "rev-vdW-DF2 single points on 2 structures in the DFT code, with a search for lower electronic states (189 atoms): 1,508 s on 16 vCPUs (AMD EPYC).", "optB88-vdW single points on 2 structures in the DFT code, with a search for lower electronic states (189 atoms): 1,350 s on 16 vCPUs (AMD EPYC).", "RPBE single points on 2 structures in the DFT code, with a search for lower electronic states (189 atoms): 3,755 s on 16 vCPUs (Intel Xeon).", "r²SCAN+rVV10 search for saddles and their ends in the DFT code, with the learned potential PET-MAD choosing the steps (189 atoms): 54,567 s on 32 vCPUs (Intel Xeon).", "r²SCAN+rVV10 relaxation of a molecule in the DFT code, with the learned potential PET-MAD choosing the steps (7 atoms): 48 s on 8 vCPUs (Intel Xeon).", "r²SCAN+rVV10 single point of a molecule in the DFT code, with a search for lower electronic states (7 atoms): 33 s on 8 vCPUs (AMD EPYC).", "rev-vdW-DF2 single point of a molecule in the DFT code, with a search for lower electronic states (7 atoms): 46 s on 8 vCPUs (Intel Xeon).", "optB88-vdW single point of a molecule in the DFT code, with a search for lower electronic states (7 atoms): 50 s on 8 vCPUs (Intel Xeon).", "RPBE single point of a molecule in the DFT code, with a search for lower electronic states (7 atoms): 28 s on 8 vCPUs (Intel Xeon).", "rev-vdW-DF2 single points on 3 structures in the DFT code, with a search for lower electronic states (189 atoms): 1,778 s on 32 vCPUs (Intel Xeon).", "optB88-vdW single points on 3 structures in the DFT code, with a search for lower electronic states (189 atoms): 894 s on 32 vCPUs (AMD EPYC).", "RPBE single points on 3 structures in the DFT code, with a search for lower electronic states (189 atoms): 1,228 s on 32 vCPUs (AMD EPYC).", "r²SCAN+rVV10 force constants by finite differences in the DFT code, 2 runs (189 atoms): 1,470 to 4,286 s each on 16 vCPUs (AMD EPYC, Intel Xeon)."]}